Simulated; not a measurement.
{"formula": "Ba2TeSe", "space_group": "R-3m", "property": "spin–orbit splittings at the band edges", "method": {"name": "r²SCAN with spin–orbit coupling", "program": "dft", "known_error": "In our tests on 11 semiconductors with no atom heavier than tellurium, r²SCAN's split-off energies were typically 5% under the measured ones (in Carrier and Wei, arXiv:cond-mat/0403409), while its gaps are usually too narrow, and its spin splittings have had only one test against measurement (Sakano et al., arXiv:1205.3005)."}, "notes": ["The bands, and so the gap, were made self-consistent with spin–orbit coupling, with no atom moved.", "The crystal has an inversion, which with time reversal keeps every level twofold, so no band's spins are split.", "Coordinates of k are in the reciprocal axes of the conventional cell.", "The remaining notes are on the crystal's structure and ground state.", "The gap in r²SCAN+rVV10 is typically 20 to 30% too narrow, by our tests.", "With spin–orbit coupling a gap in r²SCAN+rVV10 is usually too narrow, so it needn't be nearer the real one than the gap without."], "structure": {"cell": {"a": 4.81, "c": 23.646}, "sites": [["Ba", "6c", 0, 0, 0.2451], ["Te", "3a", 0, 0, 0], ["Se", "3b", 0, 0, 0.5]], "relaxed_in": "r²SCAN+rVV10", "starting_structure": "a calculated one from the Alexandria database"}, "values": {"r²SCAN_gap_without_the_coupling_eV": 2.01, "r²SCAN_gap_with_the_coupling_eV": 1.79, "valence_top_at": "Γ", "conduction_bottom_at": "zone-boundary point k = (0, 0.5, 1)", "valence_split_off_energy_eV": 0.67, "valence_spin_splitting_meV": 0, "valence_spin_splitting_coefficient_α_eV_Å": 0, "conduction_spin_splitting_meV": 0, "conduction_spin_splitting_coefficient_α_eV_Å": 0}, "ground_state": {"method": "r²SCAN+rVV10", "program": "dft", "energy_above_hull_meV_per_atom": 12, "magnetic_order": "none"}, "notes_on_the_results": {"notes": ["Without the coupling, the valence edge at Γ has three levels within 147 meV. With it, the second pair of levels there lies 116 meV lower than the first, and the third 744 meV lower. That fits one threefold level which the crystal field has split, with a split-off energy of 675 meV, though the levels' orbitals weren't examined.", "Without the coupling, the conduction edge isn't a threefold level that lies clear of the other bands, so it gets no split-off energy."]}, "run_times": {"this_property": ["r²SCAN single point, 2 runs (4 atoms): 5 s (64 k-points) and 7 s (256 k-points) on 4 vCPUs (AMD EPYC).", "r²SCAN single point with band energies, 2 runs (4 atoms, 64 k-points): 6 s (bands at 9 k-points) and 9 s (bands at 48 k-points) on 4 vCPUs (AMD EPYC).", "r²SCAN+SOC single point with band energies (4 atoms, 64 k-points, with a search for the band edges over many further k-points): 11 s on 16 vCPUs (AMD EPYC).", "Together these used 4.7 vCPU-minutes."]}}